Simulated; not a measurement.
{"formula": "Ag6InSb", "space_group": "Pmm2", "property": "optical response and colour of a metal", "method": {"name": "r²SCAN", "program": "dft", "known_error": "In our tests on 21 metals, its reflectance near 633 nm missed the measured one by 4 percentage points in the median, but by 19 to 28 in copper, TiN and AuAl₂, and in an earlier test by 38 in VN."}, "notes": ["The spectrum is that of independent particles, without local fields or spin–orbit coupling. The free electrons' damping isn't calculated, but taken as 0.1 eV. The transitions between bands are smeared by 0.1 eV, and their lifetimes, which would smooth peaks and dips, are left out.", "A reflectance is a flat surface's at normal incidence, and the colour is that of its mirror reflection in daylight. They and ε are means over polarisations. The film is free-standing and has that mean ε, and the sunlight is AM1.5G. The sphere is far smaller than the wavelength, and a value for a range is a mean over photon energy.", "r²SCAN puts the filled d bands of Ag too high, so any transitions from them begin too low, in a true metal by some tenths of an eV.", "The lowest plasmon is taken as the first energy at which ε₁ rises through zero with an ε₂ under 2, or under 5 if that zero is sharp. The strongest peak of energy loss can lie far higher. Over 8 eV ε₁ often grazes zero, so the plasmon can be many eV wide, and another zero could have counted. Its energy hasn't been tested against measurement."], "structure": {"cell": {"a": 4.779, "b": 6.038, "c": 5.237}, "sites": [["Ag", "1a", 0, 0, 0], ["Ag", "1d", 0.5, 0.5, 0.3464], ["Ag", "2g", 0, 0.2548, 0.5191], ["Ag", "2h", 0.5, 0.2553, 0.8425], ["In", "1b", 0, 0.5, 0.011], ["Sb", "1c", 0.5, 0, 0.3476]], "relaxed_in": "r²SCAN", "starting_structure": "a calculated one, made by putting other elements into a structure from the Materials Project or the Crystallography Open Database and relaxing it with the learned potential PET-OMat"}, "values": {"unscreened_plasma_energy_of_free_electrons_eV": 5.72, "least_unscreened_plasma_energy_over_polarisations_eV": 5.16, "polarisation_of_plasmon_and_onset": "along a", "lowest_plasmon_eV": 10.0, "interband_onset_eV": null, "reflectance_percent": {"450 nm": 62, "550 nm": 67, "633 nm": 69, "650 nm": 69}, "permittivity_at_633_nm": {"ε1": -13, "ε2": 22}, "interband_ε2": {"0.5 eV": 72, "0.75 eV": 38, "1 eV": 27, "1.25 eV": 32, "1.5 eV": 28, "2 eV": 21, "3 eV": 12, "5 eV": 4.0}, "plasmonic_quality_−ε1/ε2_at_633_nm": 0.6, "colour_CIELAB": {"L*": 85, "a*": 0, "b*": 4, "C*": 4}, "sunlight_absorbed_by_an_opaque_piece_percent": 31, "daylight_through_a_10_nm_film_percent": 22, "width_of_hyperbolic_range_eV": 0.0, "absorption_of_a_small_sphere_in_water_um2_per_um3": {"400 to 700 nm": 16, "700 to 1350 nm": 4.3}, "mean_interband_ε2_from_800_to_2500_nm": 35}, "ground_state": {"method": "r²SCAN", "program": "dft", "energy_above_hull_meV_per_atom": 59, "magnetic_order": "none"}, "notes_on_the_results": {"notes": ["The free electrons' plasma energy is 5.72 eV (6.6 along a, 5.2 along b and 5.3 along c). The plasmon is given for light polarised along a, where the crystal conducts best. With the transitions between bands, the lowest plasmon lies at 10.00 eV, where that polarisation's ε₁ rises through zero and ε₂, with the free electrons' part, is 1.9.", "For light polarised along a, the ε₂ of the transitions between bands is already over 1 at 0.3 eV, the lowest energy that is looked at, so no onset is given. A clear window, in which it stays under 1 just above the plasmon, is looked for only where the plasmon lies under 5 eV.", "At 633 nm, depending on the polarisation, it reflects 68% along a, 71% along b and 68% along c, a contrast of 3 points.", "The absorption of a small sphere of it in water has no strong, clear peak between 0.5 and 5 eV, but rises to 124 μm² per μm³ by 5 eV. The sphere's plasmon needs ε₁ near −3.5 and a small ε₂.", "From 1.16 eV to 1.23 eV, ε₁ is negative for one polarisation and positive for another. But to count as hyperbolic it has to be larger in size than ε₂ in both, and no such range is 0.05 eV wide. Within that stretch it comes nearest at 1.20 eV, where ε is −19 + 28i along a, 1.5 + 38i along b and −10 + 31i along c."]}, "run_times": {"this_property": ["r²SCAN single point with independent-particle optics (8 atoms, 420 k-points, 210-point k-mesh for the optics, 117 bands, k·p interpolation between the k-points): 1.8 min on 4 vCPUs (AMD EPYC)."]}}